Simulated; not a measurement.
{"material": "P4/mmm FePd(001) on Pm-3m TiRu(100)", "family": "joints between two conductors", "design": {"substrate": "TiRu", "film": "FePd", "fit": 1}, "method": "One abrupt interface between two stoichiometric slabs in vacuum, at 0 K, with the film strained to the substrate. Indices are on the axes of each space group's standard setting. Each crystal was relaxed beforehand in r²SCAN+rVV10 in VASP. The learned potential PET-MAD ranked its faces and endings, and with D3 chose the arrangement, and but for magnetic metals and some other magnets set the film's thinning and inner displacements and each slab's far face, which DFT holds as they are. r²SCAN+rVV10 in our DFT code (PAW, 480 eV, dipole correction) relaxed up to 6 Å on each side of the interface, and the same atoms of each slab alone, for up to three pairs of endings. The values are those of the pair with the highest work of separation less the cost of its two cuts, which is the potential's less what the bare slabs gain in DFT.", "check_against_measurements": {"summary": "The works were compared with published values for 30 pairs. The 6 pairs of solid elements, whose values rest on estimated surface energies, were 0.27 J/m² off (root mean square), but the 24 of a metal on a carbide, nitride or boride, mostly measured as liquid drops and then raised by 28% (the median by which the solid metals' calculated surface energies exceed their liquids' measured surface tensions), were 1.3 J/m² too high on average, and their differences hardly beat predicting none (1.15 against 1.26 J/m²). The work functions of 41 faces, nearly all of elements, were 0.31 eV off, and 0.11 eV too low on average. Works between other compounds, and the distance, are unchecked. About a fifth of the library was added after this comparison: most of its magnets, ordered alloys and semimetals, every crystal of over 24 atoms, and those with Pr, Nd or a noble gas.", "properties": {"work of separation": {"bar": "missed, with an error in a change of 1.18 J/m², against a bar of 0.45 and 1.44 for predicting no change", "least_change_taken_as_resolved": "1.45 J/m²"}, "contact potential": {"bar": "missed, with an error in a change of 0.41 eV, against a bar of 0.30 and 0.82 for predicting no change", "least_change_taken_as_resolved": "0.45 eV"}}}, "warnings": ["r²SCAN often makes a magnetic metal's moments too large, as it may FePd's.", "Nothing tests how far the two crystals would react in time, or whether this interface could be grown. Other faces, endings or oxygen contents can give very different values."], "substrate": {"formula": "TiRu", "space_group": "Pm-3m", "lattice_lengths_A": [3.064, 3.064, 3.064], "face": "(100)", "cells_in_the_ending": 1, "outer_planes_before_relaxing": "Ru, Ti at 1.5 Å", "on_the_relaxed_bare_face": "each element's outermost atom lies at a depth of 0.0 Å for Ru and 1.3 Å for Ti", "bare_work_function_eV": 3.95}, "film": {"formula": "FePd", "space_group": "P4/mmm", "lattice_lengths_A": [2.7, 2.7, 3.721], "face": "(001)", "cells_in_the_ending": 1, "outer_planes_before_relaxing": "Fe, Pd at 1.9 Å", "on_the_relaxed_bare_face": "each element's outermost atom lies at a depth of 0.0 Å for Fe and 1.8 Å for Pd", "note": "The lattice lengths are the unstrained crystal's, and the bare levels the strained film's.", "bare_work_function_eV": 4.44}, "fit": "5 cells of FePd(001) on 4 of TiRu(100), with [2-10] along [010], in 37.5 Å² and 72 atoms; the film is strained by +1.5% and +1.5% in the plane and −1.6% along its normal", "values": {"work_of_separation_J_per_m2": 4.53, "shortest_distance_across_A": 2.37, "contact_potential_eV": 0.48}, "standard_errors": {}, "definitions": {"work_of_separation_J_per_m2": "The energy to part the interface into two relaxed slabs, with the film still strained.", "shortest_distance_across_A": "The shortest distance between an atom of the substrate and one of the film.", "contact_potential_eV": "The film's work function less the substrate's, on the bare faces that join."}, "search": ["the learned potential PET-MAD, with D3's dispersion, relaxed 32 placings of 4 pairs of endings, and has a work of separation of 5.92 J/m² for this one", "TiRu ends, before relaxing and in one cell of its face, in Ru, Ti at 1.5 Å", "FePd ends, before relaxing and in one cell of its face, in Fe, Pd at 1.9 Å", "the potential has no spin, and was given Cr in place of Fe", "in the search, magnetic FePd kept its bulk's structure throughout"], "other_endings": ["in the same DFT with TiRu ending in Ti, Ru at 1.5 Å, which ranks 0.48 J/m² behind: contact potential +0.38 eV and work of separation 4.08 J/m², with a bare work function of 4.06 eV for TiRu and Fe–Ti nearest across (its joined cell's furthest atom, of Ti, moved 0.26 Å)"], "bonding": "shortest distance across 2.37 Å (Fe–Ru, the film's atom first); contacts within 1.17 times their covalent radii and 0.7 Å of both atoms' shortest: Fe–Ru 32.0 per nm² at 2.37–2.79 Å, Fe–Ti 2.7 per nm² at 3.13 Å", "magnetism": ["bulk FePd is ferromagnetic, with 3.2 µB on Fe and 3.5 µB for each formula unit, which came lowest from 6 collinear starts in VASP's r²SCAN before it was relaxed, by 87 meV for each magnetic atom; longer and non-collinear orders weren't tried, and the real crystal's may differ", "in our DFT code's spheres, which differ from VASP's, its magnetic atoms nearest the interface have 3.1 to 3.4 µB on Fe, against 3.3 µB on Fe at the bare face; inside the slab they have 3.3 µB on Fe", "with spins started as in the bulk, the joined cell has 75.4 µB, and its parts 70.8"], "moments_of_the_structures_atoms_bohr_magnetons": [0.65, -0.15, 0.02, -0.01, -0.01, 0.0, -0.03, 0.31, 0.64, -0.15, 0.02, -0.01, -0.01, 0.0, -0.05, 0.3, 0.65, -0.15, 0.02, -0.01, -0.01, 0.0, -0.01, 0.3, 0.65, -0.15, 0.02, -0.01, -0.01, 0.0, -0.03, 0.29, 0.31, 3.35, 0.39, 3.29, 0.39, 3.29, 0.39, 3.44, 0.31, 3.35, 0.39, 3.29, 0.4, 3.29, 0.39, 3.17, 0.31, 3.35, 0.39, 3.29, 0.39, 3.3, 0.38, 3.14, 0.31, 3.35, 0.39, 3.29, 0.39, 3.3, 0.39, 3.17, 0.31, 3.35, 0.39, 3.29, 0.4, 3.29, 0.39, 3.19], "structure": {"cell_A": [[6.127, 0.0, 0.0], [0.0, 6.127, 0.0], [0.0, 0.0, 38.4]], "symbols": "Ti Ru Ti Ru Ti Ru Ti Ru Ti Ru Ti Ru Ti Ru Ti Ru Ti Ru Ti Ru Ti Ru Ti Ru Ti Ru Ti Ru Ti Ru Ti Ru Pd Fe Pd Fe Pd Fe Pd Fe Pd Fe Pd Fe Pd Fe Pd Fe Pd Fe Pd Fe Pd Fe Pd Fe Pd Fe Pd Fe Pd Fe Pd Fe Pd Fe Pd Fe Pd Fe Pd Fe", "substrate_atoms": 32, "positions_from_the_learned_potential_A": [[0.0, 0.0, 6.54], [1.53, 1.53, 7.95], [0.0, 6.13, 9.54], [1.53, 1.53, 11.05], [0.0, 6.13, 12.59], [1.54, 1.54, 14.1], [6.13, 0.01, 15.66], [1.59, 1.66, 17.17], [0.0, 3.07, 6.54], [1.53, 4.59, 7.95], [0.0, 3.06, 9.54], [1.53, 4.59, 11.05], [6.13, 3.06, 12.59], [1.52, 4.61, 14.1], [6.13, 3.07, 15.65], [1.4, 4.67, 17.17], [3.07, 0.0, 6.54], [4.6, 1.53, 7.95], [3.06, 6.13, 9.54], [4.6, 1.53, 11.05], [3.06, 0.0, 12.61], [4.6, 1.52, 14.09], [3.06, 6.13, 15.71], [4.73, 1.49, 17.14], [3.07, 3.07, 6.54], [4.6, 4.59, 7.95], [3.06, 3.06, 9.54], [4.6, 4.59, 11.05], [3.06, 3.07, 12.6], [4.58, 4.59, 14.1], [3.06, 3.06, 15.66], [4.53, 4.47, 17.13], [5.55, 1.16, 31.86], [0.03, 3.0, 30.03], [5.55, 1.16, 28.2], [0.03, 3.0, 26.37], [5.55, 1.16, 24.54], [0.03, 3.0, 22.71], [5.55, 1.16, 20.88], [0.03, 3.0, 19.05], [0.65, 4.84, 31.86], [1.26, 0.55, 30.03], [0.65, 4.84, 28.2], [1.26, 0.55, 26.37], [0.65, 4.84, 24.54], [1.26, 0.55, 22.71], [0.65, 4.84, 20.88], [1.26, 0.55, 19.05], [3.1, 6.07, 31.86], [3.71, 1.78, 30.03], [3.1, 6.07, 28.2], [3.71, 1.78, 26.37], [3.1, 6.07, 24.54], [3.71, 1.78, 22.71], [3.1, 6.07, 20.88], [3.71, 1.78, 19.05], [4.32, 3.62, 31.86], [4.94, 5.45, 30.03], [4.32, 3.62, 28.2], [4.94, 5.45, 26.37], [4.32, 3.62, 24.54], [4.94, 5.45, 22.71], [4.32, 3.62, 20.88], [4.94, 5.45, 19.05], [1.87, 2.39, 31.86], [2.48, 4.23, 30.03], [1.87, 2.39, 28.2], [2.48, 4.23, 26.37], [1.87, 2.39, 24.54], [2.48, 4.23, 22.71], [1.87, 2.39, 20.88], [2.48, 4.23, 19.05]], "relaxed_positions_A": [[0.0, 0.0, 6.54], [1.53, 1.53, 7.95], [0.0, 6.13, 9.54], [1.53, 1.53, 11.05], [0.0, 6.13, 12.61], [1.54, 1.53, 14.09], [6.13, 0.0, 15.7], [1.58, 1.64, 17.08], [0.0, 3.07, 6.54], [1.53, 4.59, 7.95], [0.0, 3.06, 9.54], [1.53, 4.59, 11.05], [6.13, 3.06, 12.6], [1.53, 4.6, 14.08], [6.13, 3.07, 15.66], [1.43, 4.66, 17.07], [3.07, 0.0, 6.54], [4.6, 1.53, 7.95], [3.06, 6.13, 9.54], [4.6, 1.53, 11.05], [3.06, -0.0, 12.62], [4.59, 1.53, 14.08], [3.06, 6.13, 15.72], [4.7, 1.49, 17.05], [3.07, 3.07, 6.54], [4.6, 4.59, 7.95], [3.06, 3.06, 9.54], [4.6, 4.59, 11.05], [3.06, 3.06, 12.61], [4.59, 4.6, 14.08], [3.06, 3.07, 15.7], [4.55, 4.49, 17.05], [5.56, 1.15, 31.81], [0.04, 2.99, 29.98], [5.56, 1.15, 28.15], [0.04, 2.99, 26.32], [5.56, 1.15, 24.49], [0.04, 3.0, 22.7], [5.56, 1.19, 20.85], [-0.0, 3.0, 18.79], [0.66, 4.83, 31.81], [1.27, 0.54, 29.98], [0.66, 4.83, 28.15], [1.27, 0.54, 26.32], [0.66, 4.83, 24.49], [1.27, 0.52, 22.66], [0.66, 4.78, 20.82], [1.23, 0.34, 19.04], [3.11, 6.05, 31.81], [3.72, 1.76, 29.98], [3.11, 6.05, 28.15], [3.72, 1.76, 26.32], [3.11, 6.05, 24.49], [3.7, 1.77, 22.65], [3.11, 6.03, 20.82], [3.52, 1.8, 19.08], [4.33, 3.6, 31.81], [4.94, 5.44, 29.98], [4.33, 3.6, 28.15], [4.94, 5.44, 26.32], [4.33, 3.6, 24.49], [4.96, 5.45, 22.66], [4.37, 3.6, 20.84], [5.03, 5.68, 19.04], [1.88, 2.37, 31.81], [2.49, 4.21, 29.98], [1.88, 2.37, 28.15], [2.49, 4.21, 26.32], [1.88, 2.37, 24.49], [2.5, 4.2, 22.66], [1.83, 2.37, 20.83], [2.72, 4.12, 19.01]], "largest_force_eV_per_A": 0.055}, "run_times": ["structure search with the learned potential PET-MAD and D3 (72 atoms): 134 s on 16 vCPUs (Intel Xeon).", "r²SCAN+rVV10 relaxation of a slab in our DFT code, 5 runs (32 to 72 atoms): 39 to 3,256 s each on 16 vCPUs (Intel Xeon).", "r²SCAN+rVV10 single point of a slab in our DFT code, 2 runs (72 atoms): 211 to 438 s each on 60 vCPUs (AMD EPYC, Intel Xeon).", "r²SCAN+rVV10 single point of a slab in our DFT code, 3 runs (32 to 40 atoms): 28 to 208 s each on 16 vCPUs (Intel Xeon)."]}